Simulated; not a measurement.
{"material": "amorphous SiO₂/largely crystalline HfO₂ with an oxide layer of 75% Lu and 25% Rb", "family": "dipole layers between amorphous silica and largely crystalline hafnia", "design": {"dopant": "Rb", "codopant": "Lu", "share": 75}, "added_cations_1e14_per_cm2": {"Lu": 5.44, "Rb": 1.81}, "method": "Learned potentials made this structure. NEP89 quenched the two films, and PET-MAD relaxed them, and then, with every mass set to 25 u, melted the middle of the stack at 5000 K, held it at 3200 K for 4.5 ps, cooled it to 1400 K in 9 ps and then to 100 K, and relaxed it. r²SCAN at 500 eV (PAW, Γ point, dipole correction) then relaxed it for up to 12 steps, towards 0.12 eV/Å. Atoms tagged 0 stayed where the potentials put them, and those tagged 2 moved as one body. The undoped stacks' and crystalline oxides' values were calculated beforehand in the DFT code, with the same PAW files. A threshold shift is the vacuum step of a blank, which is the same stack with a layer of HfO₂, less this stack's.", "check_against_measurements": "This method missed its check: for six elements, differences between mean shifts were 0.32 V off, where 0.25 was allowed and predicting no change gives 0.44. That supports a large change's direction, and not its size. The other quantities are unchecked. No measured shift was compared for Lu. No measured shift was compared for Rb.", "limits": "There is no silicon channel, gate metal or fixed charge, and the layer was put at the interface by hand. The potentials have no explicit long-range electrostatics. PET-MAD's energies favour large dipoles more than r²SCAN's do, so it probably exaggerates differences between layers. The slab's free faces can set its gap. The melt's height is fixed by an assumed volume for each oxide, which the added thickness mostly repeats.", "note": "This is one small glass. Its step scatters from glass to glass by 0.6 to 1.2 V, depending on the layer, so only the mean of many is a prediction. A state's shares are as the DFT code divides it among the atoms, and another division would give other shares.", "zero_of_the_shifts": "The blank only adds HfO₂ to HfO₂, which should shift nothing, yet its vacuum step lies 0.26 ± 0.05 V from that of the stack with no layer, for an unknown cause. So the zero of these shifts is unsure by about that much, and those from the blank were mostly more negative than the measured ones.", "threshold_shift_of_all_cells_V": {"mean": -0.663, "standard_error": 0.092, "cells": 127, "mean_from_the_stack_with_no_layer": -0.401}, "r2SCAN": {"vacuum_step_hafnia_less_silica_eV": -1.379, "slab_gap_eV": 3.214, "highest_filled_state_shares": {"Si": 0.01, "O": 0.87, "Hf": 0.0, "Lu": 0.12, "Rb": 0.0}, "lowest_empty_state_shares": {"Si": 0.0, "O": 0.39, "Hf": 0.61, "Lu": 0.0, "Rb": 0.0}, "threshold_shift_V": -0.487, "largest_force_left_eV_per_angstrom": 0.116, "dopants": {"Lu": {"effective_coordination_number": 5.43, "oxygen_bond_angstrom": 2.223, "share_of_its_oxygens_on_Si": 0.73, "share_of_its_oxygens_on_Hf": 0.42}, "Rb": {"effective_coordination_number": 6.25, "oxygen_bond_angstrom": 2.955, "share_of_its_oxygens_on_Si": 1.0, "share_of_its_oxygens_on_Hf": 0.08}}, "Si_O_Si_bridges": 37, "oxygens_on_one_Si": 22, "O_O_bonds": 0}, "structure_from_the_learned_potentials": {"cell_angstrom": [10.5, 10.5, 29.0], "elements": "Si O O O O Si O Si O O O O O O O O Si O O O O Si Si O Si Si Si Si O O O O O O O O O Si O O O Si Si O O O Si O Si Si Si Si O O Si O O O O O O O Si Si O O Si Si O Si O O O O O O O Hf O O O O O O Hf Hf Hf Hf Hf Hf Hf O O Hf Hf Hf Hf Hf Hf Hf Hf Hf Hf O O O O O Hf O O O Hf O O Hf O O O O O O O O O O O O O Hf O O Hf O O O O O Hf O O O O O O O O Lu O Lu O Rb Lu Lu Lu O O O O Rb Lu O", "tags": "000001100110010111111111100010001000000110111110011101001001010011111110221112121112121112222121111112212212211121221112221222122211222211122112111111111111111111", "positions_angstrom": [[9.438, 1.567, 7.246], [3.667, 6.087, 7.406], [10.252, 8.343, 5.626], [7.912, 2.169, 7.399], [0.241, 3.894, 8.527], [0.036, 8.783, 11.644], [5.718, 4.417, 10.072], [0.986, 3.529, 7.154], [6.335, 0.138, 7.161], [5.57, 6.736, 9.309], [5.346, 1.728, 13.493], [3.45, 8.221, 8.929], [4.907, 9.695, 5.269], [0.897, 2.048, 10.857], [9.073, 8.654, 8.125], [7.265, 3.353, 14.106], [0.578, 3.313, 11.91], [5.85, 8.121, 16.444], [10.298, 4.471, 10.993], [9.569, 9.318, 15.317], [10.171, 10.286, 11.014], [5.622, 5.917, 10.746], [6.848, 3.262, 10.07], [1.221, 8.772, 12.692], [9.673, 4.677, 9.492], [6.342, 1.71, 7.516], [2.511, 9.424, 8.339], [1.383, 8.343, 5.829], [9.317, 7.969, 12.482], [2.467, 2.821, 7.276], [5.47, 8.047, 7.209], [5.261, 2.635, 6.7], [2.025, 3.8, 12.411], [9.355, 0.16, 6.466], [1.267, 4.969, 6.48], [10.402, 2.577, 6.39], [9.43, 6.233, 8.866], [3.481, 10.419, 5.681], [10.253, 1.352, 8.64], [10.327, 2.833, 13.28], [4.293, 6.424, 11.471], [2.72, 5.62, 6.159], [5.748, 0.884, 14.829], [8.247, 3.876, 9.508], [6.16, 2.081, 9.109], [8.047, 8.194, 10.349], [3.748, 5.465, 15.924], [7.583, 8.795, 5.88], [6.082, 9.27, 6.345], [6.156, 3.085, 12.988], [7.742, 7.703, 11.894], [9.292, 7.741, 9.408], [2.229, 6.995, 5.395], [1.833, 10.404, 9.466], [9.071, 9.065, 6.536], [2.196, 9.582, 5.11], [10.208, 6.734, 16.692], [1.453, 8.596, 7.435], [3.56, 4.339, 5.492], [6.828, 8.493, 12.926], [3.37, 10.364, 7.321], [0.182, 7.958, 10.235], [4.518, 7.212, 8.218], [3.714, 2.834, 6.179], [6.944, 2.648, 11.559], [7.033, 6.254, 11.543], [9.521, 9.912, 16.802], [9.0, 5.694, 16.081], [3.987, 6.771, 14.847], [0.476, 0.754, 9.985], [5.103, 4.203, 12.623], [3.457, 1.497, 5.25], [0.264, 9.791, 21.863], [3.769, 2.017, 22.071], [3.388, 6.463, 19.084], [8.782, 0.515, 19.621], [5.734, 5.68, 19.655], [7.267, 0.544, 23.452], [7.14, 7.662, 18.885], [7.263, 9.79, 21.865], [0.129, 3.638, 18.23], [7.33, 0.484, 14.832], [0.665, 1.271, 19.099], [5.515, 6.951, 23.883], [7.285, 4.461, 19.669], [3.767, 0.543, 23.451], [9.24, 2.125, 18.522], [7.281, 9.537, 19.615], [4.016, 8.606, 15.715], [2.015, 8.382, 22.348], [9.016, 3.135, 22.367], [9.014, 4.509, 23.837], [2.017, 1.694, 23.887], [9.084, 7.216, 18.468], [5.516, 8.381, 22.347], [0.185, 9.984, 19.787], [1.996, 2.525, 18.122], [5.332, 2.061, 18.185], [5.297, 7.139, 18.24], [3.909, 4.703, 19.769], [3.845, 9.823, 19.607], [7.265, 5.801, 23.462], [3.765, 5.802, 23.461], [5.372, 8.606, 20.216], [9.015, 6.95, 23.883], [5.514, 9.756, 23.814], [8.203, 9.281, 17.533], [2.013, 4.509, 23.836], [5.517, 3.133, 22.368], [3.792, 8.697, 17.862], [8.123, 5.607, 17.486], [3.419, 1.064, 18.72], [0.265, 5.8, 23.461], [4.967, 5.621, 16.968], [3.764, 4.541, 21.882], [0.266, 0.544, 23.451], [9.437, 1.062, 16.757], [5.824, 0.339, 19.108], [0.151, 9.236, 17.864], [0.264, 4.542, 21.881], [5.515, 4.509, 23.836], [7.266, 4.543, 21.881], [2.004, 9.054, 20.084], [0.266, 2.019, 22.072], [9.018, 9.754, 23.816], [2.014, 6.95, 23.881], [3.53, 4.231, 14.924], [3.766, 7.265, 22.066], [0.265, 7.264, 22.064], [9.016, 8.38, 22.348], [0.486, 6.615, 19.2], [9.048, 3.298, 20.267], [2.018, 3.133, 22.368], [9.017, 1.693, 23.889], [7.265, 7.264, 22.065], [7.268, 2.019, 22.073], [8.798, 5.784, 19.954], [7.312, 2.892, 18.262], [0.132, 4.797, 19.85], [5.518, 1.694, 23.89], [2.017, 9.756, 23.816], [2.014, 3.767, 20.132], [9.153, 8.576, 20.192], [3.761, 9.79, 21.863], [2.291, 5.559, 16.67], [1.642, 2.404, 16.286], [2.021, 8.429, 15.8], [7.416, 8.643, 14.991], [1.341, 5.922, 13.95], [1.808, 7.342, 17.72], [5.381, 1.537, 16.293], [3.671, 2.454, 10.596], [0.431, 7.701, 14.48], [1.267, 4.038, 14.921], [3.356, 5.372, 13.042], [8.43, 6.687, 14.942], [3.842, 3.492, 18.155], [9.578, 4.236, 15.628], [5.527, 3.227, 20.203], [4.088, 9.104, 11.928], [8.844, 2.299, 14.748], [4.841, 10.011, 14.629]]}, "structure_after_r2SCAN": {"cell_angstrom": [10.5, 10.5, 29.0], "elements": "Si O O O O Si O Si O O O O O O O O Si O O O O Si Si O Si Si Si Si O O O O O O O O O Si O O O Si Si O O O Si O Si Si Si Si O O Si O O O O O O O Si Si O O Si Si O Si O O O O O O O Hf O O O O O O Hf Hf Hf Hf Hf Hf Hf O O Hf Hf Hf Hf Hf Hf Hf Hf Hf Hf O O O O O Hf O O O Hf O O Hf O O O O O O O O O O O O O Hf O O Hf O O O O O Hf O O O O O O O O Lu O Lu O Rb Lu Lu Lu O O O O Rb Lu O", "tags": "000001100110010111111111100010001000000110111110011101001001010011111110221112121112121112222121111112212212211121221112221222122211222211122112111111111111111111", "positions_angstrom": [[9.438, 1.567, 7.246], [3.667, 6.087, 7.406], [10.252, 8.343, 5.626], [7.912, 2.169, 7.399], [0.241, 3.894, 8.527], [-0.008, 8.815, 11.597], [5.675, 4.422, 9.99], [0.986, 3.529, 7.154], [6.335, 0.138, 7.161], [5.581, 6.733, 9.293], [5.202, 1.877, 13.36], [3.45, 8.221, 8.929], [4.907, 9.695, 5.269], [0.901, 2.04, 10.825], [9.073, 8.654, 8.125], [7.14, 3.458, 14.068], [0.538, 3.304, 11.842], [5.728, 8.216, 16.259], [10.255, 4.466, 10.961], [9.476, 9.399, 15.117], [10.109, 10.305, 10.964], [5.569, 5.899, 10.734], [6.82, 3.289, 10.026], [1.187, 8.818, 12.626], [9.648, 4.678, 9.46], [6.342, 1.71, 7.516], [2.511, 9.424, 8.339], [1.383, 8.343, 5.829], [9.265, 8.002, 12.428], [2.467, 2.821, 7.276], [5.47, 8.047, 7.209], [5.261, 2.635, 6.7], [1.968, 3.797, 12.376], [9.355, 0.16, 6.466], [1.267, 4.969, 6.48], [10.402, 2.577, 6.39], [9.43, 6.233, 8.866], [3.481, 10.419, 5.681], [10.253, 1.352, 8.64], [10.247, 2.823, 13.18], [4.217, 6.498, 11.356], [2.72, 5.62, 6.159], [5.598, 0.966, 14.656], [8.22, 3.89, 9.458], [6.154, 2.066, 9.107], [8.01, 8.177, 10.299], [3.644, 5.532, 15.768], [7.583, 8.795, 5.88], [6.082, 9.27, 6.345], [6.074, 3.215, 12.91], [7.692, 7.703, 11.837], [9.275, 7.733, 9.393], [2.229, 6.995, 5.395], [1.833, 10.397, 9.47], [9.071, 9.065, 6.536], [2.196, 9.582, 5.11], [10.088, 6.775, 16.508], [1.453, 8.596, 7.435], [3.56, 4.339, 5.492], [6.752, 8.546, 12.802], [3.37, 10.364, 7.321], [0.162, 7.968, 10.212], [4.518, 7.212, 8.218], [3.714, 2.834, 6.179], [6.919, 2.726, 11.535], [6.988, 6.248, 11.523], [9.438, 9.97, 16.606], [8.887, 5.724, 15.903], [3.872, 6.836, 14.689], [0.47, 0.748, 9.966], [5.077, 4.371, 12.475], [3.457, 1.497, 5.25], [0.173, 9.86, 21.644], [3.677, 2.086, 21.852], [3.306, 6.542, 18.924], [8.694, 0.563, 19.414], [5.651, 5.728, 19.434], [7.176, 0.614, 23.233], [7.053, 7.717, 18.689], [7.172, 9.86, 21.646], [0.044, 3.684, 18.016], [7.173, 0.546, 14.646], [0.569, 1.324, 18.907], [5.424, 7.021, 23.664], [7.205, 4.533, 19.428], [3.675, 0.613, 23.232], [9.152, 2.178, 18.33], [7.191, 9.599, 19.397], [3.889, 8.689, 15.526], [1.924, 8.452, 22.129], [8.925, 3.205, 22.148], [8.922, 4.579, 23.618], [1.925, 1.764, 23.668], [8.991, 7.26, 18.278], [5.424, 8.451, 22.128], [0.098, 10.038, 19.575], [1.909, 2.571, 17.923], [5.238, 2.121, 18.007], [5.211, 7.224, 18.053], [3.822, 4.765, 19.553], [3.751, 9.884, 19.398], [7.173, 5.871, 23.243], [3.674, 5.871, 23.242], [5.28, 8.665, 20.004], [8.923, 7.02, 23.664], [5.423, 9.825, 23.596], [8.111, 9.337, 17.32], [1.922, 4.579, 23.617], [5.425, 3.203, 22.149], [3.685, 8.766, 17.666], [8.011, 5.632, 17.314], [3.331, 1.123, 18.531], [0.174, 5.87, 23.242], [4.868, 5.704, 16.801], [3.672, 4.611, 21.663], [0.175, 0.614, 23.232], [9.338, 1.116, 16.57], [5.724, 0.383, 18.891], [0.063, 9.296, 17.658], [0.173, 4.612, 21.662], [5.424, 4.579, 23.617], [7.174, 4.613, 21.662], [1.911, 9.097, 19.873], [0.174, 2.089, 21.853], [8.927, 9.824, 23.597], [1.923, 7.02, 23.662], [3.449, 4.292, 14.774], [3.674, 7.334, 21.847], [0.173, 7.334, 21.845], [8.924, 8.45, 22.129], [0.395, 6.663, 19.012], [8.963, 3.355, 20.053], [1.926, 3.203, 22.148], [8.925, 1.763, 23.67], [7.174, 7.334, 21.846], [7.176, 2.089, 21.854], [8.712, 5.832, 19.757], [7.227, 2.933, 18.056], [0.05, 4.842, 19.632], [5.427, 1.763, 23.671], [1.925, 9.826, 23.597], [1.925, 3.825, 19.93], [9.063, 8.632, 19.977], [3.669, 9.859, 21.644], [2.2, 5.62, 16.532], [1.572, 2.379, 16.1], [1.913, 8.49, 15.645], [7.332, 8.711, 14.861], [1.238, 5.95, 13.825], [1.729, 7.423, 17.571], [5.254, 1.603, 16.124], [3.663, 2.444, 10.616], [0.334, 7.732, 14.357], [1.192, 4.031, 14.755], [3.242, 5.477, 12.917], [8.288, 6.725, 14.785], [3.75, 3.551, 17.949], [9.493, 4.276, 15.462], [5.438, 3.283, 19.988], [4.108, 9.213, 11.733], [8.722, 2.332, 14.61], [4.654, 10.126, 14.441]]}, "run_times": ["melt and quench of 2 cells with the learned potential PET-MAD, 64 runs (162 atoms): 2,003 to 5,338 s each on 4 vCPUs (AMD EPYC, Intel Xeon).", "r²SCAN relaxation, 128 runs (162 atoms): 145 to 901 s each on 16 vCPUs (AMD EPYC, Intel Xeon).", "HSE06 single point, 4 runs (162 atoms): 586 to 920 s each on 16 vCPUs (AMD EPYC, Intel Xeon)."]}